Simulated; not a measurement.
{"formula": "CuNiF6", "space_group": "R-3", "property": "lattice thermal conductivity", "of": {"temperature_K": 300}, "method": {"name": "the phonons' Boltzmann equation with three-phonon, four-phonon and isotope scattering but none by spins, and wave-like tunnelling between branches, on forces from r²SCAN+U", "program": "The DFT code, phono3py 4.13 and FourPhonon 1.3, with our own scripts for the force constants", "known_error": "In our test of r²SCAN near 300 K on 44 crystals that are bonded in three dimensions, it lay typically 13% above single crystals' measured values and 50% above polycrystals', and one in ten was off by a factor of 2. None of those was a metal or a magnet, or held hydrogen."}, "notes": ["The crystal is taken as perfectly ordered, and any mixing of its elements on one kind of site, as in a solid solution, would usually lower the conductivity, and greatly if their masses differ widely.", "The conductivity is a mean over directions, for the perfect lattice as it is at 0 K, whether or not that survives to this temperature.", "The force constants were fitted to the forces in 170 randomly displaced supercells, with Born charges found by perturbation theory with PBEsol+U, on the crystal as relaxed in that.", "The strongest bonds set the cubic forces' share, which says little of a loosely held atom.", "The carriers' medians are weighted by the heat that each mode carries, and that of the free path needn't be the product of the other two. These medians follow whichever modes still carry the heat, so more scattering can raise them.", "Branches are counted from the lowest at each wavevector.", "The phonons' mesh has 1,089 wavevectors, and a listed mode's share of the heat is that of all its equivalent wavevectors together. The modes nearest Γ also stand for the longer waves that the mesh misses, so their shares, and those of the lowest frequencies, depend on the mesh.", "Tunnelling between branches is in the conductivity, and is left out of the shares of the heat and of the medians. Tunnelling isn't calculated again for any figure in grains, with one isotope or without four-phonon scattering.", "The grains' walls are taken to scatter every phonon.", "The heat capacity and the diffusivity too are the vibrations' alone.", "Wavevectors q are in the reciprocal axes of the conventional cell.", "The remaining notes are on the crystal's structure and ground state.", "r²SCAN+U can choose the wrong magnetic order, or give one to a crystal that really has none."], "caution": "The crystal's structure or ground state is in some doubt; see the notes after the results.", "structure": {"cell": {"a": 4.894, "c": 12.991}, "sites": [["Cu", "3a", 0, 0, 0], ["Ni", "3b", 0, 0, 0.5], ["F", "18f", -0.0011, 0.3725, 0.2499]], "relaxed_in": "r²SCAN+U (U = 2.4 eV on Ni)", "starting_structure": "a calculated one from the Materials Cloud three-dimensional crystals database, as copied in the data set Massive Atomic Diversity"}, "values": {"conductivity_W_per_m_K": 12, "conductivity_by_axis_W_per_m_K": {"a": 10, "b": 10, "c": 15}, "isotopically_pure_conductivity_W_per_m_K": 12, "conductivity_in_100_nm_grains_W_per_m_K": 8.6, "lattice_thermal_diffusivity_mm2_per_s": 3.9, "isochoric_heat_capacity_MJ_per_m3_K": 3.03, "heat_carriers": {"median_free_path_nm": 24, "median_speed_km_per_s": 3.3, "median_lifetime_ps": 6.6, "percent_of_heat_capacity_that_carries_half_the_heat": 2.5}, "frequency_below_which_heat_is_carried_cm-1": {"50%": 86, "90%": 216}, "percent_of_heat_by_frequency_cm-1": {"0 to 50": 27, "50 to 100": 34, "100 to 150": 21, "150 to 200": 6, "200 to 250": 4, "250 to 300": 2, "300 to 350": 2, "over 350": 4}, "percent_of_heat_by_branch": {"1": 35, "2": 30, "3": 17, "4": 1, "5": 2, "6": 2, "7 to 24": 14}, "modes_that_carry_the_most_heat": [{"branch": 1, "at": "q = (1/11, 0, 0)", "equivalent_wavevectors": 6, "frequency_cm-1": 23, "speed_km_per_s": 4.3, "lifetime_ps": 59, "percent_of_heat": 4.0}, {"branch": 2, "at": "q = (1/11, 0, 0)", "equivalent_wavevectors": 6, "frequency_cm-1": 25, "speed_km_per_s": 3.9, "lifetime_ps": 68, "percent_of_heat": 3.7}, {"branch": 2, "at": "q = (0, 1/11, 1/3)", "equivalent_wavevectors": 6, "frequency_cm-1": 34, "speed_km_per_s": 3.9, "lifetime_ps": 50, "percent_of_heat": 2.8}, {"branch": 3, "at": "q = (1/11, 0, 0)", "equivalent_wavevectors": 6, "frequency_cm-1": 36, "speed_km_per_s": 5.9, "lifetime_ps": 22, "percent_of_heat": 2.8}, {"branch": 1, "at": "q = (1/11, 0, 1/3)", "equivalent_wavevectors": 6, "frequency_cm-1": 28, "speed_km_per_s": 2.5, "lifetime_ps": 65, "percent_of_heat": 1.6}, {"branch": 3, "at": "q = (0, 0, 1/3)", "equivalent_wavevectors": 2, "frequency_cm-1": 47, "speed_km_per_s": 5.4, "lifetime_ps": 30, "percent_of_heat": 1.5}, {"branch": 1, "at": "q = (0, 1/11, 1/3)", "equivalent_wavevectors": 6, "frequency_cm-1": 31, "speed_km_per_s": 3.1, "lifetime_ps": 37, "percent_of_heat": 1.3}, {"branch": 3, "at": "q = (1/11, 0, 1/3)", "equivalent_wavevectors": 6, "frequency_cm-1": 59, "speed_km_per_s": 5.2, "lifetime_ps": 11, "percent_of_heat": 1.1}], "heat_capacity_weighted_anharmonic_linewidth_percent_of_frequency": 1.8, "cubic_forces_at_classical_thermal_displacements_percent_of_harmonic": 19, "four_phonon_percent_of_heat_carrying_phonons_scattering": 6, "tunnelling_percent_of_conductivity": 4}, "ground_state": {"method": "r²SCAN+U", "program": "dft", "energy_above_hull_meV_per_atom": 21, "magnetic_order": "ferrimagnetic", "kind_of_order_is_decided_in_this_method": false}, "notes_on_the_results": {"notes": ["The forces are those of its ferrimagnetic order at 0 K. Heat that the spins carry is left out, and so is their scattering of phonons. In our test at 300 K, MnF₂, MnO and MnTe, and NiO and Fe₂O₃ with a U, came out at 0.7 to 1.4 times their measured conductivities, but Cr₂O₃ at 3.4 times.", "The conductivity would be 7% higher without four-phonon scattering, and 1% lower in the relaxation-time approximation.", "Our own correction for the longest sound waves, which phono3py's mesh samples poorly, gives 9% of the conductivity.", "A separate calculation of its harmonic spectrum, by frozen waves, found no imaginary mode at its own wavevectors.", "The remaining notes are on the crystal's structure and ground state.", "The crystal has moments on Cu, which has no U, and in our tests on such compounds the gap in r²SCAN+U was typically a third of HSE06's."]}, "run_times": {"this_property": ["Drawing of randomly displaced supercells: 2 s on 4 vCPUs (AMD EPYC).", "r²SCAN+U single point, 173 runs (spin-polarised): from 27 s (24 atoms, 24 k-points) to 14 min (40 atoms, 16 k-points) on 16 vCPUs, summing to 6.8 h.", "r²SCAN+U single point (40 atoms, 50 k-points, spin-polarised): 14 min on 32 vCPUs (Intel Xeon).", "r²SCAN+U single point, with its SCF unconverged (40 atoms, 50 k-points, spin-polarised): 11 min on 16 vCPUs (AMD EPYC).", "PBEsol+U single point, 9 runs (8 atoms, spin-polarised): from 4 s (4×4×4 k-mesh, light settings) to 37 s (100 k-points) on 4 vCPUs (Intel Xeon), summing to 3.1 min.", "PBEsol+U search for the lowest filling of the orbitals, 2 runs (8 atoms, 3×3×3 k-mesh, spin-polarised, light settings): 3 to 79 s each on 4 vCPUs (Intel Xeon).", "PBEsol+U relaxation (8 atoms, 100 k-points, spin-polarised, 5 steps): 23 s on 4 vCPUs (Intel Xeon).", "PBEsol+U single point with band energies, 3 runs (8 atoms, 432 k-points, spin-polarised): from 22 s (bands at 148 k-points) to 22 s (bands at 15 k-points) on 4 vCPUs (Intel Xeon), summing to 66 s.", "PBEsol+U DFPT permittivity and Born charges with their ground state (8 atoms, 196 k-points, 256-point k-mesh for the field's response in a reduced basis, spin-polarised): 3.1 min on 16 vCPUs (Intel Xeon).", "phono3py and FourPhonon, phonon Boltzmann transport with three-phonon scattering and randomly sampled four-phonon processes, after a fit of force constants to given forces (8 atoms, 1,089 three-phonon q-points): 3.3 min on 16 vCPUs (AMD EPYC).", "Together these used 120 vCPU-hours."]}}